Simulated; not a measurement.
{"formula": "CaYRh4Sn2", "space_group": "P-6m2", "property": "optical response and colour of a metal", "method": {"name": "r²SCAN", "program": "dft", "known_error": "In our tests on 21 metals, its reflectance near 633 nm missed the measured one by 4 percentage points in the median, but by 19 to 28 in copper, TiN and AuAl₂, and in an earlier test by 38 in VN."}, "notes": ["The spectrum is that of independent particles, without local fields or spin–orbit coupling. The free electrons' damping isn't calculated, but taken as 0.1 eV. The transitions between bands are smeared by 0.1 eV, and their lifetimes, which would smooth peaks and dips, are left out.", "A reflectance is a flat surface's at normal incidence, and the colour is that of its mirror reflection in daylight. They and ε are means over polarisations. The film is free-standing and has that mean ε, and the sunlight is AM1.5G. The sphere is far smaller than the wavelength, and a value for a range is a mean over photon energy. The dip is the lowest clear local minimum from 390 to 750 nm, and its place is only rough.", "The lowest plasmon is taken as the first energy at which ε₁ rises through zero with an ε₂ under 2, or under 5 if that zero is sharp. The strongest peak of energy loss can lie far higher. Over 8 eV ε₁ often grazes zero, so the plasmon can be many eV wide, and another zero could have counted. Its energy hasn't been tested against measurement."], "structure": {"cell": {"a": 4.46, "c": 9.149}, "sites": [["Ca", "1a", 0, 0, 0], ["Y", "1d", "1/3", "2/3", 0.5], ["Rh", "2g", 0, 0, 0.3366], ["Rh", "2h", "1/3", "2/3", 0.1832], ["Sn", "2i", "2/3", "1/3", 0.2531]], "relaxed_in": "r²SCAN", "starting_structure": "a calculated one from the Open Quantum Materials Database"}, "values": {"unscreened_plasma_energy_of_free_electrons_eV": 3.98, "least_unscreened_plasma_energy_over_polarisations_eV": 2.17, "polarisation_of_plasmon_and_onset": "across c", "lowest_plasmon_eV": 12.55, "interband_onset_eV": null, "reflectance_percent": {"450 nm": 51, "550 nm": 52, "633 nm": 59, "650 nm": 59}, "permittivity_at_633_nm": {"ε1": -5.2, "ε2": 15}, "dip_in_reflectance": {"wavelength_nm": 540, "reflectance_percent": 51}, "interband_ε2": {"0.5 eV": 68, "0.75 eV": 46, "1 eV": 30, "1.25 eV": 32, "1.5 eV": 24, "2 eV": 14, "3 eV": 9.7, "5 eV": 7.6}, "plasmonic_quality_−ε1/ε2_at_633_nm": 0.35, "colour_CIELAB": {"L*": 79, "a*": 3, "b*": 2, "C*": 3}, "sunlight_absorbed_by_an_opaque_piece_percent": 40, "daylight_through_a_10_nm_film_percent": 31, "width_of_hyperbolic_range_eV": 0.0, "absorption_of_a_small_sphere_in_water_um2_per_um3": {"400 to 700 nm": 20, "700 to 1350 nm": 5.6}, "mean_interband_ε2_from_800_to_2500_nm": 38}, "ground_state": {"method": "r²SCAN", "program": "dft", "energy_above_hull_meV_per_atom": 59, "magnetic_order": "none"}, "notes_on_the_results": {"notes": ["The free electrons' plasma energy is 3.98 eV (4.6 across c and 2.2 along c). The plasmon is given for light polarised across c, where the crystal conducts best. That polarisation's ε₁ first rises through zero at 4.40 eV, but with an ε₂ of 5.4 that is too damped to count as a plasmon. The lowest zero that is sharp, or has little loss, is the plasmon at 12.55 eV.", "Up to 8 eV, the mean ε₂ of the transitions between bands has local peaks of 7.8 at 4.9 eV and 4.9 at 7.3 eV. For light polarised across c, the ε₂ of the transitions between bands is already over 1 at 0.3 eV, the lowest energy that is looked at, so no onset is given. A clear window, in which it stays under 1 just above the plasmon, is looked for only where the plasmon lies under 5 eV.", "At 633 nm, by axis, ε is −11 + 15i across c and 6.6 + 14i along c. Depending on the polarisation, it reflects 67% across c and 43% along c, a contrast of 24 points.", "Between 0.5 and 5 eV, a small sphere of it in water absorbs with its most prominent peak at 4.08 eV, where its cross-section for each volume is 63 μm² per μm³ and ε is −2.2 + 5.3i for the polarisation that absorbs most. The sphere's plasmon needs ε₁ near −3.5 and a small ε₂.", "From 1.51 eV to 2.50 eV, ε₁ is negative for one polarisation and positive for another, and that is the widest of several such stretches. But to count as hyperbolic it has to be larger in size than ε₂ in both, and no such range is 0.05 eV wide. Within that stretch it comes nearest at 1.84 eV, where ε is −13 + 18i across c and 6.8 + 12i along c."]}, "run_times": {"this_property": ["r²SCAN single point with independent-particle optics (8 atoms, 500 k-points, 136 bands, k·p interpolation between the k-points): 1.7 min on 4 vCPUs (AMD EPYC)."]}}